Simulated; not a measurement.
{"formula": "SrTeO4", "space_group": "Pbcn", "property": "point defect", "of": {"defect": "Y on Sr's site"}, "method": {"name": "r²SCAN supercell at one k-point, searched from several starting structures in PBEsol, corrected for its size, and set against HSE06's band edges", "program": "VASP 6.6.1, with our DFT code for the band edges and the permittivity, and pydefect 0.10.1 for the correction", "known_error": "Twenty donors' levels were 0.15 eV from measured ones on average, but the seven deeper than 0.1 eV were 0.4 off and the worst 1.4; formation energies were 0.5 eV off for Schottky and Frenkel pairs, nearly all in halides, and a like calculation of neutral oxygen vacancies was 0.8 eV off."}, "notes": ["Charges from +1 to −1 were calculated, in a supercell of 96 atoms whose images lie 11.2 Å apart. There, at one mean-value k-point, away from Γ, VASP relaxed eleven defect structures with PBEsol, and then, with r²SCAN, the best at each charge that the defect held. A relaxation stops, often at its first step in the second functional, once it is predicted to gain under 4 meV more in the first or 8 meV in the second, and that gain is counted. One that runs out of steps may have up to 50 meV left. The size correction (after Kumagai and Oba) uses a static permittivity of 7.2 to 12.7 by axis.", "Only the nearest neighbours are listed, so longer bonds may be left out. Where Y has a partly filled d shell, its levels are less sure, since r²SCAN misplaces such a shell. HSE06 often makes so wide a gap too narrow, by a few tenths of an eV or, in the widest, by over 2 eV, so levels may lie further from one edge or both than is given, and one just inside the true gap may be missed. The edges' error also passes into the formation energies of charged states, and of those with a shallow or localised carrier.", "The remaining notes are on the crystal's structure and ground state.", "The gap in r²SCAN is typically 20 to 30% too narrow, by our tests."], "caution": "Some of these results are doubtful; see the notes after them.", "values": {"host_band_gap_eV": 4.32, "stable_charges": null, "transition_levels": [{"charges": "+1/0", "above_valence_band_eV": null, "below_conduction_band_eV": null}, {"charges": "0/-1", "above_valence_band_eV": null, "below_conduction_band_eV": null}], "formation_energy_with_fermi_level_at_valence_band_top_eV": {"+1": -2.04, "0": null, "-1": 5.13}, "formation_energy_with_fermi_level_in_mid_gap_eV": 0.12, "growth_for_these_energies": {"favours_the_defect": "most", "chemical_potentials_from_elements_at_0_K_eV": {"Y": -8.68, "Sr": -6.24}, "in_equilibrium_with": ["solid SrTe₃O₈ from the Materials Project", "solid Y₂TeO₆ from the Materials Project"]}, "unpaired_electrons": {"+1": 0, "0": 1, "-1": 0}}, "structure": {"cell": {"a": 5.6, "b": 13.15, "c": 5.03}, "sites": [["Sr", "4c", 0, 0.1664, 0.25], ["Te", "4c", 0, 0.4302, 0.25], ["O", "8d", 0.1874, 0.4577, 0.5724], ["O", "8d", 0.2143, 0.3333, 0.1314]], "relaxed_in": "r²SCAN", "starting_structure": "a measured one from the Crystallography Open Database"}, "ground_state": {"method": "r²SCAN", "program": "our DFT code", "energy_above_hull_meV_per_atom": 0, "magnetic_order": "none"}, "notes_on_the_results": {"notes": ["Aligned by the mean electrostatic potential, HSE06's valence-band top lies 0.85 eV below r²SCAN's, and its conduction-band bottom 0.35 eV above r²SCAN's, whose gap is 3.12 eV with the supercell's settings. These values leave out spin–orbit coupling, which hardly changes the ground state's gap. Unless it is said below, a deep level stays put while those edges move, so its depth changes by that edge's shift.", "The charges' crossing (+1/−1) lies 3.58 eV above the valence-band top.", "At a charge of +1, it has 6 O at 2.30 to 2.44 Å, where Sr had 6 O at 2.50 to 2.57 Å. At a charge of −1, it has 6 O at 2.18 to 2.48 Å, where Sr had 6 O at 2.50 to 2.57 Å. At a charge of 0 the defect has the localised electron. 26% of its orbital is on one Te, with 64% in all on six O nearby. The Te's 6 bonds to O, of 1.88 to 2.00 Å, lengthen by between 0.06 and 0.19 Å.", "The following capture's numbers are only for information, and aren't settled, since the energy of one of its two charges isn't. At a charge of 0 the defect can capture a hole from the valence-band top, which frees 3.20 eV. The atoms then move, by 2.3 amu^½ Å in mass-weighted distance, and give 1.51 eV to phonons, so the emission peaks at 1.69 eV. Of that relaxation, 0.33 eV is the correction for the cell's size, mostly for the ions' polarisation beyond it. The motion and its forces are only those within the cell. By the forces that set off that motion, the phonons' mean energy is 63 meV, and so the Huang–Rhys factor is 24. That makes the band 0.73 eV wide at half its height in the cold, and 0.79 eV at 300 K. The two states' parabolas cross 0.47 eV up, which is the classical barrier to capture without light. Any error in HSE06's gap passes into these energies.", "At a charge of 0 the electron is loosely trapped. In our tests such ones came out up to 1.1 eV deeper than in HSE06, so that charge's energy and levels aren't settled.", "These numbers aren't settled, and are only for information. The charges that came out stable are +1, 0 and −1. With the Fermi level at the valence-band top, the formation energy came out at 1.17 eV at a charge of 0. A localised carrier's energy is from an orbital of the distorted cell without it, and moves with its band edge from r²SCAN to HSE06. Counted from the valence-band top, the runs put the level (+1/0) at 3.20 eV and the level (0/−1) at 3.96 eV.", "O₂ is taken as no richer than at 1000 K and 1 bar, and all else is at 0 K. With the Fermi level less than 2.04 eV above the valence-band top its energy is below zero, so it would form until it had pushed the Fermi level back."]}, "run_times": {"this_property": ["Our DFT code, r²SCAN single point (24 atoms, 24 k-points): 13 s on 4 vCPUs (Intel Xeon 6975P-C).", "Our DFT code, HSE06 single point with band energies (24 atoms, 18 k-points, bands at 1 k-point): 83 s on 16 vCPUs (AMD EPYC).", "Our DFT code, r²SCAN single point with band energies (24 atoms, 64 k-points, bands at 4 k-points): 21 s on 4 vCPUs (AMD EPYC).", "Our DFT code, r²SCAN DFPT Γ-point phonons, permittivity and Born charges with their ground state (24 atoms, 24 k-points, further k-points of its own for the field's response): 5.6 min on 4 vCPUs (Intel Xeon Platinum 8259CL).", "pydefect, finite-size charge corrections, 18 runs: 2 to 5 s each on 4 vCPUs (AMD EPYC), summing to 55 s.", "Its runs, timed or not, include those on the perfect crystal, and any on an element, but not those behind its hull of competing phases."]}}